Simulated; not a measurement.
{"material": "amorphous Ti₀.₇Zr₀.₃O₂ on InSb", "family": "amorphous insulators on silicon, germanium and other cubic channels", "design": {"channel": "InSb", "host": "Ti", "guest": "Zr", "share": 0.3, "nitrogen": 0}, "what": "one cell of amorphous Ti₀.₇Zr₀.₃O₂", "formula": "Ti24Zr10O68", "method": "Quenched from the melt with the learned potential PET-MAD, which also gave the vibrations, and relaxed with its cell in r²SCAN (our DFT code). The gap with vibrations is from one snapshot, so its difference from the gap at rest is noisy. A gap is at Γ. It passes over one filled level for every 20 anions, and up to as many empty ones that are spread over fewer than ten atoms. The number of empty levels that are passed over is 1 in r²SCAN, 0 in HSE06, and in dielectric-dependent PBE0 0 at rest and 0 in the snapshot. So those four gaps may not all end on the same level. With no empty level passed over in each, and the same filled ones, the gaps would be 3.40, 4.62, 5.20 and 5.08 eV. Our DFT code is version 0.2.0, and VASP is version 6.6.1, in our patched build r10. PET-MAD gives forces in two ways, as the gradient of its energy and by a quicker direct prediction, which needn't agree with it. This cell was quenched with the gradient, and the glasses in the method's own check against measurements with the direct forces. The optical permittivity is from r²SCAN in VASP.", "check_against_measurements": {"summary": "This method failed its check, against internal photoemission from one group on 12 channels and photoemission from seven groups on silicon. Between channels, a change in the insulator's conduction edge over the channel's valence edge was 0.68 eV off (root mean square), where 0.5 was allowed and predicting no change gives 0.70. A change of insulator was 0.69 eV off for electrons, against 0.64, and 0.87 for holes, against 0.92. Without silica, both were about twice as far off as predicting no change. Against internal photoemission, the conduction edges of insulators other than silica lay 0.5 eV too low on silicon, on average, and 0.5 eV too high on germanium. Barriers for holes were 0.7 eV too high on average, and Al₂O₃'s and HfO₂'s on silicon 0.9 to 2.3 eV too high. Nine of the alloy channels weren't compared, SiGe among them. The channel's gap, which the barrier for electrons subtracts, is unchecked, as are the density, the permittivity and the bonds.", "properties": {}}, "caveats": ["By our own rule, a cell is partly crystallised if its cations' strongest Bragg peak is over half a perfect crystal's. Glassy ones have 0.15 to 0.4 of it, and some lie between.", "The hybrid's gaps of these glasses can miss those of real films by about 2 eV either way. Silica's is 9.9 eV against a measured 8.9 (Afanas'ev and Stesmans, 2000)."], "quench_ps": 14.1, "partly_crystallised": false, "density_g_cm3": 3.659, "optical_permittivity_zz": 4.326, "gap_ev": {"r2scan": 3.503, "hse06": 4.617, "dielectric_dependent_pbe0": 5.204, "dielectric_dependent_pbe0_with_vibrations": 5.077}, "cations": {"Ti": {"anions_around": 5.333, "median_bond_angstrom": 1.916}, "Zr": {"anions_around": 6.3, "median_bond_angstrom": 2.12}}, "largest_force_left_ev_angstrom": 0.06, "structure_from_learned_potential": {"lattice_angstrom": [[11.27, 0.0, 0.0], [0.0, 11.27, 0.0], [0.0, 0.0, 11.27]], "sites_fractional": [["Ti", 0.7708, 0.6883, 0.0549], ["O", 0.7659, 0.8443, 0.3715], ["Ti", 0.8768, 0.3558, 0.7632], ["O", 0.5333, 0.8376, 0.4628], ["Zr", 0.6971, 0.8765, 0.7916], ["O", 0.6442, 0.7017, 0.1668], ["O", 0.0797, 0.4935, 0.4618], ["Ti", 0.2683, 0.5827, 0.5236], ["O", 0.5223, 0.1338, 0.0484], ["O", 0.4849, 0.7188, 0.9818], ["O", 0.3825, 0.9526, 0.0528], ["Ti", 0.5652, 0.3049, 0.098], ["O", 0.7387, 0.7265, 0.8935], ["O", 0.2066, 0.1808, 0.5869], ["O", 0.6353, 0.6407, 0.4271], ["Ti", 0.6689, 0.0948, 0.9823], ["Zr", 0.438, 0.3714, 0.3495], ["Ti", 0.0246, 0.0949, 0.3662], ["Ti", 0.1635, 0.4806, 0.7332], ["Ti", 0.019, 0.8075, 0.1676], ["O", 0.6591, 0.5728, 0.6418], ["O", 0.635, 0.5355, 0.0061], ["O", 0.4146, 0.0317, 0.5264], ["O", 0.1821, 0.6205, 0.659], ["O", 0.5503, 0.3944, 0.4747], ["O", 0.994, 0.4106, 0.2221], ["O", 0.5607, 0.7465, 0.7448], ["O", 0.8685, 0.5523, 0.0536], ["O", 0.5409, 0.97, 0.727], ["Ti", 0.2111, 0.1601, 0.7455], ["O", 0.9375, 0.7133, 0.5078], ["Zr", 0.4145, 0.9294, 0.8609], ["Zr", 0.8547, 0.8673, 0.5273], ["Ti", 0.9258, 0.0402, 0.8079], ["O", 0.589, 0.925, 0.9552], ["O", 0.7471, 0.0473, 0.8442], ["O", 0.2054, 0.589, 0.1992], ["Ti", 0.5072, 0.5905, 0.1101], ["Ti", 0.5618, 0.9787, 0.5636], ["O", 0.3347, 0.2433, 0.4219], ["Ti", 0.6286, 0.7876, 0.3286], ["O", 0.3145, 0.7906, 0.8367], ["O", 0.5177, 0.4564, 0.2035], ["Ti", 0.267, 0.7173, 0.2644], ["O", 0.1389, 0.4002, 0.0609], ["O", 0.0087, 0.4331, 0.7237], ["O", 0.794, 0.366, 0.614], ["O", 0.3428, 0.0447, 0.2809], ["Zr", 0.1694, 0.326, 0.4706], ["Ti", 0.352, 0.6417, 0.8951], ["O", 0.4201, 0.631, 0.5618], ["O", 0.6827, 0.2647, 0.9748], ["O", 0.1454, 0.0153, 0.427], ["O", 0.754, 0.4574, 0.8297], ["O", 0.738, 0.3646, 0.1599], ["Zr", 0.702, 0.471, 0.4956], ["O", 0.4273, 0.7234, 0.2066], ["O", 0.3661, 0.5433, 0.039], ["O", 0.9265, 0.1979, 0.2369], ["Ti", 0.8464, 0.3425, 0.2754], ["Ti", 0.5031, 0.8519, 0.1007], ["O", 0.6789, 0.0843, 0.5424], ["O", 0.4778, 0.2364, 0.2265], ["O", 0.9057, 0.3355, 0.9299], ["O", 0.9423, 0.9892, 0.9602], ["O", 0.2724, 0.2227, 0.0911], ["O", 0.9947, 0.238, 0.4699], ["O", 0.5726, 0.9131, 0.2259], ["Ti", 0.0898, 0.2723, 0.1613], ["O", 0.2486, 0.418, 0.6083], ["Ti", 0.2981, 0.0839, 0.4315], ["Ti", 0.9726, 0.5943, 0.4059], ["O", 0.1752, 0.8356, 0.2153], ["Ti", 0.928, 0.0663, 0.1044], ["O", 0.0451, 0.1686, 0.0529], ["Ti", 0.7825, 0.4112, 0.9907], ["O", 0.8529, 0.8061, 0.1096], ["O", 0.0598, 0.7193, 0.0436], ["O", 0.3275, 0.0698, 0.8104], ["Zr", 0.2915, 0.3772, 0.9709], ["O", 0.2151, 0.5358, 0.8825], ["O", 0.0794, 0.0764, 0.7773], ["Zr", 0.826, 0.1949, 0.5399], ["O", 0.9934, 0.6684, 0.2583], ["O", 0.8796, 0.9114, 0.7166], ["O", 0.4645, 0.3459, 0.9879], ["O", 0.9907, 0.978, 0.2264], ["O", 0.7638, 0.0746, 0.1035], ["O", 0.2951, 0.4639, 0.3927], ["O", 0.234, 0.7029, 0.4217], ["Ti", 0.5615, 0.7004, 0.5722], ["O", 0.446, 0.5463, 0.8112], ["O", 0.8829, 0.1907, 0.7197], ["Ti", 0.3819, 0.1154, 0.1433], ["O", 0.2221, 0.31, 0.8188], ["O", 0.1446, 0.2177, 0.3064], ["O", 0.9063, 0.0319, 0.4715], ["Zr", 0.056, 0.553, 0.1123], ["O", 0.6961, 0.8443, 0.6063], ["O", 0.7562, 0.2916, 0.4011], ["Zr", 0.6188, 0.5915, 0.8238], ["O", 0.841, 0.5002, 0.3767]]}, "structure_after_r2scan": {"lattice_angstrom": [[11.631, -0.093, -0.081], [-0.093, 11.0, -0.181], [-0.081, -0.181, 11.174]], "sites_fractional": [["Ti", 0.7765, 0.7055, 0.0611], ["O", 0.7569, 0.8413, 0.3698], ["Ti", 0.8747, 0.3682, 0.7717], ["O", 0.5319, 0.8381, 0.4668], ["Zr", 0.7024, 0.8789, 0.7911], ["O", 0.6449, 0.711, 0.1613], ["O", 0.081, 0.4996, 0.457], ["Ti", 0.2683, 0.5995, 0.5209], ["O", 0.5289, 0.1303, 0.0565], ["O", 0.4912, 0.7114, 0.976], ["O", 0.3924, 0.9438, 0.0439], ["Ti", 0.5571, 0.3078, 0.0955], ["O", 0.738, 0.7298, 0.8993], ["O", 0.2194, 0.1774, 0.5853], ["O", 0.6267, 0.6346, 0.4271], ["Ti", 0.6692, 0.0969, 0.9819], ["Zr", 0.4363, 0.3769, 0.3523], ["Ti", 0.0333, 0.0915, 0.367], ["Ti", 0.1455, 0.5153, 0.7258], ["Ti", 0.0296, 0.8091, 0.1676], ["O", 0.6508, 0.5726, 0.6457], ["O", 0.6236, 0.521, 0.0087], ["O", 0.4365, 0.051, 0.521], ["O", 0.175, 0.6507, 0.6494], ["O", 0.5551, 0.3833, 0.4732], ["O", 0.9812, 0.4153, 0.2185], ["O", 0.5551, 0.7535, 0.7532], ["O", 0.8582, 0.5623, 0.0635], ["O", 0.5522, 0.9769, 0.7245], ["Ti", 0.2159, 0.1341, 0.7405], ["O", 0.9335, 0.7177, 0.5067], ["Zr", 0.4278, 0.9085, 0.8499], ["Zr", 0.8473, 0.8709, 0.5264], ["Ti", 0.9307, 0.0429, 0.806], ["O", 0.5964, 0.9246, 0.9547], ["O", 0.7509, 0.0524, 0.8456], ["O", 0.1984, 0.5913, 0.1943], ["Ti", 0.5037, 0.5891, 0.1082], ["Ti", 0.5718, 0.9849, 0.5632], ["O", 0.3283, 0.2477, 0.4158], ["Ti", 0.6212, 0.7852, 0.3296], ["O", 0.3186, 0.773, 0.832], ["O", 0.515, 0.4614, 0.2095], ["Ti", 0.2728, 0.7209, 0.2552], ["O", 0.1351, 0.3935, 0.0641], ["O", 0.9953, 0.4613, 0.737], ["O", 0.795, 0.3679, 0.6193], ["O", 0.3438, 0.0417, 0.2805], ["Zr", 0.172, 0.3273, 0.4749], ["Ti", 0.3556, 0.6272, 0.8924], ["O", 0.4162, 0.6374, 0.5675], ["O", 0.674, 0.2692, 0.9729], ["O", 0.1547, 0.0183, 0.4225], ["O", 0.7504, 0.4636, 0.8347], ["O", 0.7328, 0.3648, 0.1662], ["Zr", 0.7011, 0.4673, 0.4995], ["O", 0.4318, 0.723, 0.2041], ["O", 0.3638, 0.5385, 0.0399], ["O", 0.9235, 0.1958, 0.2426], ["Ti", 0.8407, 0.3407, 0.2777], ["Ti", 0.5144, 0.8548, 0.0977], ["O", 0.7058, 0.0702, 0.5467], ["O", 0.4687, 0.2411, 0.2261], ["O", 0.8978, 0.3448, 0.9394], ["O", 0.9394, 0.9801, 0.954], ["O", 0.2756, 0.2042, 0.0809], ["O", 0.0059, 0.2404, 0.4796], ["O", 0.5679, 0.9184, 0.2335], ["Ti", 0.0694, 0.2737, 0.1643], ["O", 0.2306, 0.4301, 0.6209], ["Ti", 0.3081, 0.0843, 0.4341], ["Ti", 0.9704, 0.5946, 0.4043], ["O", 0.1841, 0.8386, 0.2019], ["Ti", 0.9219, 0.0533, 0.1028], ["O", 0.0278, 0.1651, 0.05], ["Ti", 0.7724, 0.416, 0.9971], ["O", 0.8626, 0.8262, 0.1162], ["O", 0.0521, 0.7149, 0.0374], ["O", 0.331, 0.0383, 0.7936], ["Zr", 0.283, 0.3596, 0.9726], ["O", 0.2175, 0.5262, 0.8743], ["O", 0.0792, 0.0564, 0.7646], ["Zr", 0.8409, 0.1955, 0.5426], ["O", 0.9965, 0.6731, 0.2588], ["O", 0.8743, 0.913, 0.7131], ["O", 0.4539, 0.3366, 0.9875], ["O", 0.0024, 0.9797, 0.2271], ["O", 0.7657, 0.0757, 0.1013], ["O", 0.2965, 0.4707, 0.4026], ["O", 0.2471, 0.7181, 0.4152], ["Ti", 0.5607, 0.7004, 0.575], ["O", 0.4496, 0.5343, 0.8064], ["O", 0.8932, 0.1981, 0.725], ["Ti", 0.3838, 0.1079, 0.1401], ["O", 0.2237, 0.2755, 0.8271], ["O", 0.138, 0.2264, 0.3018], ["O", 0.9179, 0.0288, 0.4694], ["Zr", 0.049, 0.5494, 0.1085], ["O", 0.6953, 0.8318, 0.6079], ["O", 0.7619, 0.286, 0.4065], ["Zr", 0.6125, 0.5913, 0.8303], ["O", 0.8383, 0.5003, 0.382]]}, "run_times": ["r²SCAN and HSE06 on the channel's crystal in our DFT code (8 atoms): 59 s on 16 vCPUs (AMD EPYC).", "melt and quench of the insulator on the channel with PET-MAD, 10 runs (280 atoms): 704 to 1,795 s each on 16 vCPUs (AMD EPYC, Intel Xeon).", "r²SCAN relaxation of the stack in our DFT code, 10 runs (280 atoms): 520 to 1,138 s each on 16 vCPUs (AMD EPYC, Intel Xeon).", "melt, quench and vibrations of the glass with PET-MAD, on its energy's gradient, 6 runs (102 atoms): 3,363 to 4,327 s each on 4 vCPUs (AMD EPYC).", "r²SCAN relaxation of the glass in our DFT code, 6 runs (102 atoms): 132 to 402 s each on 16 vCPUs (AMD EPYC).", "levels of the glass in our DFT code, once with HSE06 and twice with dielectric-dependent PBE0, 6 runs (102 atoms): 235 to 548 s each on 16 vCPUs (AMD EPYC)."]}